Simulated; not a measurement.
{"formula": "Ag8ZnGa6", "space_group": "R-3", "property": "electric field gradients and quadrupole couplings", "method": {"name": "r²SCAN", "program": "dft", "known_error": "In our tests on 74 crystals, 83 quadrupole couplings of various elements lay typically 10% from the measured ones, and within 25% four times in five, though small ones can be far off."}, "notes": ["The gradients are for atoms at rest. Vzz is the tensor's principal value of largest size. A coupling is the size of eQVzz/h, for the isotope's tabulated quadrupole moment Q (Stone, IAEA, INDC(NDS)-0833, 2021). A site's number counts its element's sites in the structure's order."], "caution": "Some of these results are doubtful; see the notes after them.", "structure": {"cell": {"a": 7.213, "c": 17.819}, "sites": [["Ag", "6c", 0, 0, 0.2587], ["Ag", "18f", 0.0248, 0.241, 0.1247], ["Zn", "3a", 0, 0, 0], ["Ga", "18f", 0.0609, 0.8199, 0.3939]], "relaxed_in": "r²SCAN", "starting_structure": "a calculated one from the Alexandria database"}, "values": {"sites": {"Ag1": {"Vzz_1e21_V_per_m2": -0.65, "asymmetry": 0.0}, "Ag2": {"Vzz_1e21_V_per_m2": 4.6, "asymmetry": 0.61}, "Zn": {"Vzz_1e21_V_per_m2": -5.78, "asymmetry": 0.0, "isotope": "67Zn", "quadrupole_coupling_size_MHz": 17.1, "highest_NQR_line_MHz": 5.12}, "Ga": {"Vzz_1e21_V_per_m2": -6.31, "asymmetry": 0.61, "Vzz_axis": "at 32° to its shortest bond (to Ga)", "isotope": "69Ga", "quadrupole_coupling_size_MHz": 26.1, "highest_NQR_line_MHz": 13.8}}}, "ground_state": {"method": "r²SCAN", "program": "dft", "energy_above_hull_meV_per_atom": 70, "magnetic_order": "none"}, "notes_on_the_results": {"notes": ["By Löwdin's projections, Ga's p orbital along the axis of Vzz holds 0.85 electrons, and the two across it 0.77 each on average. These counts move charge from anions to cations, so they compare only between sites with like neighbours, and to about 0.03 electron. In our tests an imbalance of under 0.2 electron followed the gradient poorly.", "At Ag1, Ag2 and Zn, a coarser mesh of k-points may change the gradient by up to a quarter, or by 0.04 × 10²¹ V/m² where it is small."]}, "run_times": {"this_property": ["r²SCAN single point with electric field gradients, 2 runs (15 atoms): 9 s (7×7×7 k-mesh) and 38 s (9×9×9 k-mesh) on 16 vCPUs.", "r²SCAN single point (15 atoms, 7×7×7 k-mesh): 24 s on 16 vCPUs (Intel Xeon).", "Together these used 19 vCPU-minutes."]}}